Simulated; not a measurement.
{"formula": "YRuO4", "space_group": "P2_1/c", "property": "surface energy and band edges", "of": {"face": "(1 0 0)", "termination": "O, with RuO at 1.68 Å beneath it as cut"}, "method": {"name": "r²SCAN on a slab, with HSE06 for the band edges that are marked so", "program": "dft"}, "notes": ["The cut isn't flat, but goes round some atoms.", "The cut breaks 10.2 Ru–O (2.00 Å) and 10.2 Y–O (2.51 Å) bonds per nm², for the two new faces together.", "The slab is bare and stoichiometric. A learned potential (PET-OMat) chose its cut and starting positions, from which r²SCAN relaxed it, with its middle held.", "The remaining notes are on the crystal's structure and ground state.", "r²SCAN can choose the wrong magnetic order, or give one to a crystal that really has none."], "caution": "Some of these results are doubtful; see the notes after them.", "structure": {"cell": {"a": 7.444, "b": 5.297, "c": 7.377, "beta": 99.27}, "sites": [["Y", "4e", 0.1546, 0.218, 0.3945], ["Ru", "4e", 0.3365, 0.7286, 0.1975], ["O", "4e", 0.1113, 0.5184, 0.1746], ["O", "4e", 0.1833, 0.0046, 0.1221], ["O", "4e", 0.3309, 0.6351, 0.9436], ["O", "4e", 0.4373, 0.0997, 0.8017]], "relaxed_in": "r²SCAN", "starting_structure": "a calculated one from the Alexandria database", "slab": {"atoms": 96, "thickness_A": 29.4, "surface_cell": {"a": 5.3, "b": 7.38, "gamma": 90.0}}}, "values": {"surface_energy_J_per_m2": null, "ionisation_energy_eV": null, "electron_affinity_eV": null}, "ground_state": {"method": "r²SCAN", "program": "dft", "energy_above_hull_meV_per_atom": 0, "magnetic_order": "antiferromagnetic"}, "notes_on_the_results": {"notes": ["The slab, or the cell that it's set against, may not have kept the crystal's state of spins and orbitals, since the slab has under a quarter of that cell's gap. So its figures are unreliable, and none is given as a value.", "The remaining notes are on the crystal's structure and ground state.", "Without a U, the gap in r²SCAN of a compound with moments on an open d shell can be several times too narrow.", "The ground state leaves out spin–orbit coupling, which is strong on Ru, and can change or remove the moments, and with them the order and any gap."], "on_the_method": {"known_error": "None applies, since it gives no value."}}, "run_times": {"this_property": ["The learned potential PET-OMat, first guess at the structure, which DFT may not use (48 atoms): 14 s on 4 vCPUs (AMD EPYC).", "The learned potential PET-OMat, screening and relaxations of candidate slabs, 4 runs: from 2.8 min (at most 96 atoms, 1 face) to 22 min (at most 200 atoms, 10 faces) on 16 vCPUs (AMD EPYC), summing to 36 min.", "r²SCAN relaxation in a fixed cell, 14 runs (spin-polarised, cell with vacuum): from 1.8 min (48 atoms, 15 k-points, 12 steps) to 8.5 min (96 atoms, 35 k-points, 8 steps) on 16 vCPUs (AMD EPYC), summing to 69 min.", "r²SCAN single point, 21 runs (spin-polarised): from 25 s (48 atoms, 60 k-points) to 13 min (96 atoms, 88 k-points, cell with vacuum) on 16 vCPUs (AMD EPYC), summing to 65 min.", "HSE06 single point with band energies (48 atoms, 12 k-points, bands at 1 k-point, spin-polarised): 53 s on 32 vCPUs (AMD EPYC).", "r²SCAN single point with band energies, 6 runs (spin-polarised): from 11 s (48 atoms, 12 k-points, bands at 1 k-point) to 9.8 min (144 atoms, 12 k-points, bands at 18 k-points, cell with vacuum) on 16 vCPUs (AMD EPYC), summing to 33 min.", "HSE06 single point, 6 runs (spin-polarised, cell with vacuum): from 6.5 min (48 atoms, 12 k-points) to 30 min (96 atoms, 8 k-points) on 16 vCPUs (AMD EPYC), summing to 97 min.", "Together these used 81 vCPU-hours.", "These runs were for 6 cuts of its faces together."]}}